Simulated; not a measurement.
{"formula": "RuVCl6", "space_group": "P31m", "property": "Bader charges", "method": {"name": "r²SCAN+U+rVV10 (U = 1 eV on V), with Bader's analysis of the density", "program": "our DFT code", "known_error": "In our tests on over 100 crystals, our DFT code's and VASP's mean charges of an element differed by 0.01 e in the median, and by about 0.3 e at most, in perchlorates, where our DFT code's match a calculation with all the electrons."}, "notes": ["A Bader charge is not an oxidation state: in a salt it's usually smaller, and in an alloy it also counts how the atoms share the space.", "Our own script averages the atoms' charges, and gives any maximum of the density on a bond between two like atoms of a non-metal or metalloid to those atoms.", "The remaining notes are on the crystal's structure and ground state.", "r²SCAN+U+rVV10 can choose the wrong magnetic order, or give one to a crystal that really has none."], "caution": "The crystal's structure or ground state is in some doubt; see the notes after the results.", "values": {"mean_charges_e": {"Ru": 1.17, "V": 1.7, "Cl": -0.48}, "mean_basin_volumes_Å3": {"Ru": 12.9, "V": 9.3, "Cl": 27.3}}, "structure": {"cell": {"a": 6.096, "c": 5.779}, "sites": [["Ru", "1a", 0, 0, 0], ["V", "1a", 0, 0, 0.4863], ["Cl", "3c", 0.3056, 0, 0.7496], ["Cl", "3c", 0.6883, 0, 0.2403]], "relaxed_in": "r²SCAN+U+rVV10 (U = 1 eV on V)", "starting_structure": "a guess, made by putting other elements into another crystal's structure, and relaxing or resizing it with learned potentials"}, "ground_state": {"method": "r²SCAN+U+rVV10", "program": "our DFT code", "energy_above_hull_meV_per_atom": 13, "magnetic_order": "ferrimagnetic", "kind_of_order_is_decided_in_this_method": false}, "notes_on_the_results": {"notes": ["The remaining notes are on the crystal's structure and ground state.", "The magnetic order is undecided, since the lowest states are too close to rank with confidence.", "The gap depends on the order: in r²SCAN+U+rVV10 and on the same k-points, another state, with opposed spins and no net moment, has a gap that is 0.19 eV wider.", "In its magnetic order, a distortion strains the crystal by up to 0.4% and shifts atoms by up to 0.03 Å, which is averaged out in the structure that is given.", "The crystal has moments on Ru, which has no U, and in our tests on such compounds so narrow a gap in r²SCAN+U+rVV10 was typically a seventh of HSE06's.", "The ground state leaves out spin–orbit coupling, which is strong on Ru, and can change or remove the moments, and with them the order and any gap."]}, "run_times": {"this_property": ["Our DFT code, r²SCAN+U+rVV10 single point with Bader charges (8 atoms, 252 k-points, spin-polarised): 58 s on 16 vCPUs (Intel Xeon)."]}}